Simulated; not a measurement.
{"formula": "CaLa3Ir2", "space_group": "Ibam", "property": "orbital make-up of the electronic states", "method": {"name": "r²SCAN, with Löwdin's projections of the states", "program": "our DFT code", "known_error": "In our tests on 61 crystals, our DFT code and VASP agreed within 0.05 eV on a centre and 1 point on a share nine times in ten, but another choice of orbitals often changes a share by 10 to 60% of itself, and typically moves a centre by 0.1 eV, or by 0.3 for an early metal's d and 0.7 for a metal's p."}, "notes": ["Our DFT code projects the states on free atoms' orbitals, made orthogonal by Löwdin's method, and our own script averages over energy, so counts and shares are approximate.", "A shell's centre is the mean energy of the middle 80% of its filled states, over all its element's atoms, and its marks are the means around their 10% and 90% points. Its count includes its share of the bonds, so a formally empty shell has one too.", "Energies are from the Fermi level, and states are counted down to −12 eV, or −17 for La 5d. A shell may have gaps between its marks, so its centre is a mean and needn't be a level. Weight in a distant band can pull a mark far out, and the centre too.", "Densities of states are of both spins, and are converged to about 5%, except beside narrow peaks and in dips. Those at the Fermi level are averaged over about 0.1 eV, so beside a steep edge they take in its tail.", "The rest of the states lies in shells that aren't named, such as most elements' outer s, or in no orbital, as between the atoms. Most metals' empty p shells aren't projected on, so their neighbours' counts and shares take in part of that weight.", "The empty d shell of Ca is projected on for the shares, and not for the counts.", "The d shells of Ca and La are wide enough to take in part of the neighbours' states, so their weight in the filled states and at the Fermi level can be too high.", "The f shell of La is empty in the free atom, so its count is mixed in from other states, and its weight in the filled states and at the Fermi level depends much on the projection.", "These states are calculated without spin–orbit coupling, which would split Ir 5d."], "values": {"filled_shells": {"La 5d": {"electrons_per_atom": 2.2, "centre_eV": -2.06, "lower_mark_eV": -3.5, "upper_mark_eV": -0.3}, "La 4f": {"electrons_per_atom": 0.2, "centre_eV": -2.21, "lower_mark_eV": -3.1, "upper_mark_eV": -0.4}, "Ir 5d": {"electrons_per_atom": 8.1, "centre_eV": -2.49, "lower_mark_eV": -3.0, "upper_mark_eV": -2.1}}, "states_at_the_fermi_level_per_eV_per_atom": 0.62, "mean_states_per_eV_per_atom_in_ranges_from_the_fermi_level": {"−1.5 to 0 eV": 0.55, "−0.3 to 0 eV": 0.67, "0 to 0.3 eV": 0.62, "0 to 1.5 eV": 0.91}, "shares_at_the_fermi_level_percent": {"La 5d": 64, "Ca 3d": 9, "Ir 5d": 6, "La 4f": 4, "the rest": 18}, "states_at_the_fermi_level_per_eV_per_atom_of_its_element": {"Ca 3d": 0.32, "La 5d": 0.79, "La 4f": 0.049, "Ir 5d": 0.11}}, "structure": {"cell": {"a": 7.022, "b": 13.975, "c": 7.34}, "sites": [["Ca", "4c", 0, 0, 0], ["La", "4b", 0.5, 0, 0.25], ["La", "8g", 0, 0.235, 0.25], ["Ir", "8j", 0.2093, 0.3605, 0]], "relaxed_in": "r²SCAN", "starting_structure": "a calculated one from the Alexandria database"}, "ground_state": {"method": "r²SCAN", "program": "our DFT code", "energy_above_hull_meV_per_atom": 7, "magnetic_order": "none"}, "repeats": [{"of": "the analysis of the shells", "report": ["Our own script projected VASP's r²SCAN states of our DFT code's structure on free atoms' orbitals, made orthogonal by Löwdin's method, so counts and shares are approximate.", "Filled states per atom, of the shells that this analysis covers, with their centre, and in brackets their mean energies around the 10% and the 90% mark: La 5d, 2.2 electrons at −2.05 eV (−3.53 to −0.26); La 4f, 0.2 electrons at −2.22 eV (−3.11 to −0.45); Ir 5d, 8.1 electrons at −2.48 eV (−2.97 to −2.06).", "Energies are from the Fermi level, and states are counted down to −12 eV, or −17 for La 5d. A shell may have gaps between its marks, and a little weight in a distant band can pull either one far out. The d shell of La is wide enough to take in part of its neighbours' states, so its count can be too high. The f shell of La is empty in the free atom, so what is counted in it is mixed in from other states, and depends much on the projection."]}, {"of": "the analysis of the Fermi level", "report": ["Our own script projected VASP's r²SCAN states of our DFT code's structure on free atoms' orbitals, made orthogonal by Löwdin's method, so counts and shares are approximate.", "States at the Fermi level, per eV and per atom of each element: Ca 3d 0.323, La 5d 0.804, La 4f 0.052 and Ir 5d 0.112. So the states there are 9% Ca 3d, 64% La 5d, 4% La 4f, 6% Ir 5d and 17% in other orbitals. The d shells of Ca and La are wide enough to take in part of their neighbours' states, so their shares can be too high. The f shell of La is empty in the free atom, so its share depends much on the projection.", "All the states, of both spins, per eV and atom: 0.627 at the Fermi level. Below it they average 0.677 over 0.3 eV and 0.548 over 1.5 eV, and above it 0.636 and 0.896.", "Within 1.5 eV of the Fermi level, and averaged over about 0.1 eV, that density is highest (1.62) at the upper end of that range. It is lowest (0.12) at the lower end of that range."]}], "notes_on_the_results": {"notes": ["Within 1.5 eV of the Fermi level the density of states, per eV and atom and averaged over about 0.1 eV, is highest (1.68) at the upper end of that range. Within 1.5 eV of the Fermi level it is lowest (0.12) at the lower end of that range."]}, "run_times": {"this_property": ["Our DFT code, r²SCAN single point with density of states, 2 runs (12 atoms, 6×6×6 k-mesh, 11×11×11 k-mesh for the density of states): 55 to 58 s each on 16 vCPUs (AMD EPYC).", "Of these, the runs added for the analysis of the shells (methods run: r²SCAN) used 15 vCPU-minutes.", "Of these, the runs added for the analysis of the Fermi level (methods run: r²SCAN) used 15 vCPU-minutes.", "A calculation may also rest on runs that weren't added for it."]}}